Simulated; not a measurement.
{"formula": "Ba2InGa3", "space_group": "Cm", "property": "orbital make-up of the electronic states", "method": {"name": "r²SCAN, with Löwdin's projections of the states", "program": "our DFT code", "known_error": "In our tests on 61 crystals, our DFT code and VASP agreed within 0.05 eV on a centre and 1 point on a share nine times in ten, but another choice of orbitals often changes a share by 10 to 60% of itself, and typically moves a centre by 0.1 eV, or by 0.3 for an early metal's d and 0.7 for a metal's p."}, "notes": ["Our DFT code projects the states on free atoms' orbitals, made orthogonal by Löwdin's method, and our own script averages over energy, so counts and shares are approximate.", "A shell's centre is the mean energy of the middle 80% of its filled states, over all its element's atoms, and its marks are the means around their 10% and 90% points. Its count includes its share of the bonds, so a formally empty shell has one too.", "Energies are from the Fermi level, and states are counted down to −17 eV. A shell may have gaps between its marks, so its centre is a mean and needn't be a level. Weight in a distant band can pull a mark far out, and the centre too.", "Densities of states are of both spins, and are converged to about 5%, except beside narrow peaks and in dips. Those at the Fermi level are averaged over about 0.1 eV, so beside a steep edge they take in its tail.", "The rest of the states lies in shells that aren't named, such as most elements' outer s, or in no orbital, as between the atoms. Most metals' empty p shells aren't projected on, so their neighbours' counts and shares take in part of that weight.", "The empty d shell of Ba is projected on for the shares, and not for the counts.", "The d shell of Ba is wide enough to take in part of the neighbours' states, so its weight at the Fermi level can be too high.", "These states are calculated without spin–orbit coupling, which would split Ba 5p and In 5p."], "structure": {"cell": {"a": 11.463, "b": 5.007, "c": 7.977, "beta": 133.69}, "sites": [["Ba", "2a", 0, 0, 0], ["Ba", "2a", 0.4989, 0, 0.6106], ["In", "2a", 0.1768, 0, 0.5743], ["Ga", "2a", 0.3334, 0, 0.0574], ["Ga", "2a", 0.6748, 0, 0.382], ["Ga", "2a", 0.8197, 0, 0.2188]], "relaxed_in": "r²SCAN", "starting_structure": "a calculated one from the Alexandria database"}, "values": {"filled_shells": {"Ba 5p": {"electrons_per_atom": 5.9, "centre_eV": -14.12, "lower_mark_eV": -14.5, "upper_mark_eV": -13.3}, "In 5s": {"electrons_per_atom": 1.2, "centre_eV": -5.69, "lower_mark_eV": -8.1, "upper_mark_eV": -2.9}, "In 5p": {"electrons_per_atom": 2.4, "centre_eV": -2.53, "lower_mark_eV": -8.6, "upper_mark_eV": -0.7}, "Ga 4s": {"electrons_per_atom": 1.3, "centre_eV": -6.21, "lower_mark_eV": -8.1, "upper_mark_eV": -3.2}, "Ga 4p": {"electrons_per_atom": 2.5, "centre_eV": -2.45, "lower_mark_eV": -7.8, "upper_mark_eV": -0.8}}, "states_at_the_fermi_level_per_eV_per_atom": 0.16, "mean_states_per_eV_per_atom_in_ranges_from_the_fermi_level": {"−1.5 to 0 eV": 0.48, "−0.3 to 0 eV": 0.16, "0 to 0.3 eV": 0.13, "0 to 1.5 eV": 0.59}, "shares_at_the_fermi_level_percent": {"Ga 4p": 40, "Ba 5d": 28, "In 5p": 13, "Ga 4s": 11, "In 5s": 2, "the rest": 7}, "states_at_the_fermi_level_per_eV_per_atom_of_its_element": {"Ba 5d": 0.13, "In 5s": 0.023, "In 5p": 0.12, "Ga 4s": 0.033, "Ga 4p": 0.12}}, "ground_state": {"method": "r²SCAN", "program": "our DFT code", "energy_above_hull_meV_per_atom": 43, "magnetic_order": "none"}, "notes_on_the_results": {"notes": ["Within 1.5 eV of the Fermi level the density of states, per eV and atom and averaged over about 0.1 eV, is highest (1.00) at +1.15 eV. Within 1.5 eV of the Fermi level it is lowest (0.12) at +0.25 eV."]}, "run_times": {"this_property": ["Our DFT code, r²SCAN single point with density of states, 2 runs (6 atoms, 8×8×8 k-mesh, 15×15×15 k-mesh for the density of states): 51 to 82 s each on 16 vCPUs (AMD EPYC).", "Of these, the runs added for the analysis of the shells (methods run: r²SCAN) used 22 vCPU-minutes.", "Of these, the runs added for the analysis of the Fermi level (methods run: r²SCAN) used 14 vCPU-minutes.", "A calculation may also rest on runs that weren't added for it."]}}